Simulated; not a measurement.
{"formula": "Rb10O3Br4", "space_group": "I4/mmm", "property": "effective masses", "method": {"name": "r²SCAN+rVV10 without spin–orbit coupling or phonons, as the bare bands' conductivity masses, averaged over each edge's carriers at 300 K", "program": "The DFT code and BoltzTraP2 26.3.1"}, "notes": ["A carrier's mass is the harmonic mean over directions.", "The distance to the next band is the least at one k-point, among the states within 0.1 eV of the edge.", "Values are capped at 50 mₑ. A heavier mass is only rough, and the interpolation's noise can make it far too light."], "caution": "Some of these results are doubtful; see the notes after them.", "structure": {"cell": {"a": 5.411, "c": 38.61}, "sites": [["Rb", "4c", 0, 0.5, 0], ["Rb", "4e", 0, 0, 0.0703], ["Rb", "4e", 0, 0, 0.2094], ["Rb", "8g", 0, 0.5, 0.1384], ["O", "2a", 0, 0, 0], ["O", "4e", 0, 0, 0.1416], ["Br", "4e", 0, 0, 0.2999], ["Br", "4e", 0, 0, 0.4315]], "relaxed_in": "r²SCAN+rVV10", "starting_structure": "a calculated one from the Alexandria database"}, "values": {"electron_mass_mₑ": 0.39, "electron_masses_by_direction_mₑ": {"in the ab plane": 0.38, "along c": 0.42}, "electron_density_of_states_mass_mₑ": 0.38, "effective_density_of_conduction_states_at_300_K_per_cm3": 5.9e+18, "conduction_bottom_at": "Γ", "distance_to_the_next_conduction_band_eV": 0.34, "hole_mass_mₑ": 1.6, "hole_masses_by_direction_mₑ": {"in the ab plane": 1.1, "along c": "over 50"}, "hole_density_of_states_mass_mₑ": 4.8, "effective_density_of_valence_states_at_300_K_per_cm3": 2.6e+20, "valence_top_at": "Γ", "distance_to_the_next_valence_band_eV": 0.0}, "ground_state": {"method": "r²SCAN+rVV10", "program": "dft", "energy_above_hull_meV_per_atom": 19, "magnetic_order": "none"}, "notes_on_the_results": {"notes": ["Holes, whose edge lies at Γ: 1.05 mₑ in the ab plane and 200 along c, with a harmonic mean of 1.57. Their density-of-states mass, with all bands and valleys, is 4.78 mₑ. Two bands meet at the edge, to within 5 meV.", "The gap of these bands, 0.80 eV, is well under HSE06's with spin–orbit coupling, 1.68, so their edges may be other states than the real ones, or have other shapes.", "A check of the slopes at some points suggests that the interpolation makes the holes about 12% too heavy.", "The remaining notes are on the crystal's structure and ground state.", "At its size, the gap in r²SCAN+rVV10 is typically 20 to 40% too narrow, by our tests, and can be under half the real one."], "on_the_method": {"known_error": "These bands' gap is far from HSE06's, which our tests don't cover, and a light band's mass can then be off by a factor of two or more."}}, "run_times": {"this_property": ["r²SCAN+rVV10 single point with band energies, 6 runs (17 atoms, 49 k-points): from 10 s (bands at 21 k-points) to 80 s (bands at 320 k-points) on 16 vCPUs (Intel Xeon), summing to 3.4 min.", "BoltzTraP2, band interpolation and Boltzmann transport (17 atoms, 9 bands, 351 irreducible k-points): 6 s on 4 vCPUs (Intel Xeon).", "Together these used 55 vCPU-minutes."]}}